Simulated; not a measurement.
{"formula": "Ag3IrO4", "space_group": "P4_122", "property": "magnetic ordering temperature, exchange couplings and magnons", "method": {"name": "r²SCAN linear response, with a classical Monte Carlo", "program": "The DFT code and UppASD 6.0.2", "known_error": "On insulators it came within a fifth of the measured ordering temperature for 10 of 16 in our first test, but within a quarter for only 3 of 11 in a second, where it gave 0.5 to 5 times the measured one."}, "notes": ["The spins are turned slightly, with all the electrons free to relax, and the energy is mapped on E = −Σ J e·e over pairs of unit vectors, so a positive J favours parallel spins.", "The response is on a k-mesh of 36 points, with 652 empty bands and a smearing of 0.05 eV.", "Moments on 4d and 5d elements, here Ir, often shrink when they're turned far, which this model leaves out. Of the insulators on which we first tested this response against measurement, only one had such spins.", "The Curie–Weiss temperature is much rougher than an ordering temperature, and can have the wrong sign where couplings compete.", "A coupling's neighbours are the number of such pairs that an atom of its first site has, on average.", "With the same couplings, quantum spins S would have mean-field and Curie–Weiss temperatures (S + 1)/S times as large as these classical ones.", "An element's sites are numbered as they come in the structure.", "The values leave out spin–orbit coupling.", "The remaining notes are on the crystal's structure and ground state.", "With spin–orbit coupling a gap in r²SCAN is usually too narrow, so it needn't be nearer the real one than the gap without.", "The magnetic orders were compared without spin–orbit coupling, which is strong on Ir, and can change which is lowest.", "r²SCAN can choose the wrong magnetic order, or give one to a crystal that really has none."], "caution": "Some of these results are doubtful; see the notes after them.", "values": {"neel_temperature_K": 260, "mean_field_temperature_K": 439, "curie_weiss_temperature_K": 238, "model_keeps_the_order": true, "magnon_bandwidth_meV": 210, "fastest_magnon_speed_km_per_s": 28, "slowest_magnon_speed_km_per_s": 20, "mean_spins_with_what_they_induce_μB": {"Ir": 1.75}, "chief_couplings": [{"pair": "Ir–Ir", "distance_Å": 3.07, "neighbours": 2, "spins": "parallel", "J_meV": 38.1}, {"pair": "Ir–Ir", "distance_Å": 5.24, "neighbours": 2, "spins": "parallel", "J_meV": 3.2}, {"pair": "Ir–Ir", "distance_Å": 5.77, "neighbours": 2, "spins": "opposed", "J_meV": -11.1}, {"pair": "Ir–Ir", "distance_Å": 6.2, "neighbours": 4, "spins": "opposed", "J_meV": -1.6}, {"pair": "Ir–Ir", "distance_Å": 6.61, "neighbours": 2, "spins": "parallel", "J_meV": 1.4}]}, "structure": {"cell": {"a": 7.225, "c": 8.277}, "sites": [["Ag", "4a", 0, 0.186, 0], ["Ag", "4a", 0, 0.7513, 0], ["Ag", "4b", 0.5, 0.7984, 0], ["Ir", "4b", 0.5, 0.2779, 0], ["O", "8d", 0.0852, 0.3122, 0.7404], ["O", "8d", 0.3072, 0.473, 0.9858]], "relaxed_in": "r²SCAN", "starting_structure": "a calculated one from the Alexandria database"}, "ground_state": {"method": "r²SCAN", "program": "dft", "energy_above_hull_meV_per_atom": 54, "magnetic_order": "antiferromagnetic"}, "notes_on_the_results": {"notes": ["In this calculation it is an insulator, with a gap of 0.14 eV. That is judged on a k-mesh, between whose points so narrow a gap may close. The moments on O1 (0.10 μB) and O2 (0.18 μB) count as induced, and not as spins.", "All of one atom's couplings add up to: Ir +113 meV. In such a sum each counts as positive where it favours this order. The model fades them out between 7 and 14 Å, and each sum is of the faded ones, though the chief couplings are given whole. In the model, parallel spins lie 26 meV per spin above this order, with the structure held.", "In the model this order is stable against every small turn, so no spiral, canting or other order lies lower.", "The magnons are from linear spin-wave theory without anisotropy. The highest magnons lie above this calculation's gap of about 0.14 eV, though the theory assumes that they lie far below the electrons' own excitations. So their bandwidth may be far too high.", "The remaining notes are on the crystal's structure and ground state.", "Without a U, the gap in r²SCAN of a compound with moments on an open d shell can be several times too narrow."]}, "run_times": {"this_property": ["r²SCAN single point (64 atoms, 16 k-points, spin-polarised, light settings): 40 s on 16 vCPUs (Intel Xeon).", "r²SCAN single point with exchange couplings (64 atoms, 36 k-points, spin-polarised): 57 min on 32 vCPUs (Intel Xeon).", "UppASD, classical Heisenberg Monte Carlo temperature scan with the model's ground state and spin waves (8 spins and 424 couplings per cell, supercells of some thousands of spins): 21 s on 16 vCPUs (AMD EPYC).", "Together these used 31 vCPU-hours."]}}